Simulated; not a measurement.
{"film": "amorphous In–Zn oxide (In:Zn = 1:5)", "defect": "an oxygen vacancy", "method": "Plane-wave PAW DFT in VASP 6.6.1, with the potentials In_d, Ga_d_GW, Zn, O and H, at 450 eV, in a periodic amorphous cell of about 72 metal atoms, made self-consistent at the one k-point (¼, ¼, ¼). Each run begins with a rough one in PBEsol, which in a charged cell gives a BRMIX warning, as it starts from neutral atoms. Every run is a single point at a structure that r²SCAN relaxed in our DFT code, in a cell that a learned potential had quenched. A defect's structure is a minimum from a search about one site. It needn't be the lowest there, nor its charge the stable one. The cell has one defect for about 100 O, and a uniform background cancels any charge. Its O are matched to the perfect film's by the least movement, which also names any vacant site, and a distance from the defect is from the nearest of that site and its H. The O K edge is the absorption of X-rays by one O's 1s electron, in the dipole approximation, as the mean of three polarisations. The cell is made self-consistent, without spin, with a whole 1s electron or half of one taken from that O and from the cell, in the meta-GGA r²SCAN or LAK. With that density held, the empty levels are found at four special k-points. A line's energy is its level, plus the cost in total energy of the whole hole in the same functional, plus one constant for each method, which puts crystalline ZnO's highest peak at 537.6 eV, the median of seven published spectra, which span 1.1 eV. Lines are Gaussians, 1 eV wide at half height, and there are no vibrations or excitations of a second electron. Everything is for 528 to 548 eV. The edge is where the cross-section first reaches 0.25 Mb, the mean energy is weighted by it, and a peak is a maximum that stands out by 3% of the highest. An initial-state shift is the depth of r²SCAN's 1s level with no hole, less the mean in the perfect cell. For that, the levels of the half of the atoms that lie furthest from the defect are aligned with the perfect cell's. The O is the hydroxyl's, or at a vacancy the one within 4 Å whose level the vacancy changes most, up or down. It's compared with the O at the same site of the perfect film. A film's spectrum would be the mean over all its O. The initial-state shifts aren't corrected for the charged defect's periodic images or background. In, Ga and Zn count as bonded to O within 2.65, 2.35 and 2.5 Å, and to H within 2.45, 2.2 and 2.25, and H to O within 1.3.", "film's_making": "The film is modelled by 6 cubic, periodic and stoichiometric cells of 150 atoms, with no surface and no hydrogen of their own. A learned potential cooled each from a melt, at 30 K/ps from 1,900 to 700 K, at no pressure. Most compositions were cooled more slowly, but those like this one then tend to crystallise. 2 more of this film's cells were dropped for beginning to crystallise. r²SCAN relaxed the cells to zero pressure, though a cube keeps a shear stress of about 1 GPa, and aged them: it put a vacancy (neutral, and +2) or a proton at each O, or a hydride beside each metal atom, relaxed, undid that and relaxed again, and kept any form that was over 0.04 eV lower with no O–O or metal–metal bond. A wider search can still find lower ones. A sputtered or ALD film isn't made so, and its structure may differ.", "known_errors": "At three sites in r²SCAN with a whole hole, a 3×3×3 mesh in place of the four k-points changed the cross-section by 1% on average, and moved the edge and peaks by at most 0.1 eV, though a faint peak can come or go. No larger cell was tried, and no second code has repeated a spectrum.", "lab_check": "Six measured peaks of crystalline β-Ga₂O₃, In₂O₃ and Mg(OH)₂ were compared with our nearest ones. On the scale that we had fixed beforehand, from the highest peaks of ZnO and MgO, r²SCAN's with a whole hole were 1.0 eV off on average, or 30% of the peaks' spacing, which misses our bar of 15%. That matched different peaks of MgO, so after seeing the spectra we set the scale here on ZnO alone. On it the miss is 0.5 eV (15%) with a whole hole in either functional, which is no fresh test. Half a hole does as well on the oxides, but gives no separate first peak in the hydroxide. The heights weren't checked, and we found no measured spectrum of a film like these or of a defect.", "series": "O K edges: oxygen vacancies in amorphous In–Zn oxide (In:Zn = 1:5)", "cell": {"name": "cell 4, site 113", "atoms_with_no_defect": "In12 Zn60 O78", "side_Å": 12.29, "film's_density_g/cm³": 5.92}, "charge": "+2", "metals_about_the_vacant_site_in_the_perfect_film": "Zn4", "atoms_within_4_Å_of_the_defect_or_described_below,_by_their_numbers_in_this_cell,_xyz_in_Å": "the vacant site: 0.00 0.00 0.00; O 108: 1.97 -0.84 0.55; Zn 34: 1.79 1.00 0.82; Zn 46: 0.00 -0.09 -2.24; O 112: -2.17 -0.37 -0.57; Zn 70: -1.64 1.54 -0.59; Zn 39: -1.93 -1.36 1.02; O 73: -1.40 -0.12 2.50; In 2: 0.45 -1.22 2.57; O 100: -0.56 -2.73 1.03; O 124: 1.22 0.82 2.65; O 128: -0.98 1.65 -2.37; O 102: -1.29 2.66 0.96; O 137: -0.76 -1.82 -2.41; O 145: 1.71 0.60 -2.60; O 130: 1.67 2.72 0.11; Zn 40: 2.32 -2.21 -0.85; Zn 63: -0.52 -3.24 -1.05; Zn 31: 2.34 2.13 -1.62; In 10: -0.66 2.00 2.91; Zn 69: -2.72 -1.47 -2.13", "O": "atom 102", "is": "the most changed O within 4 Å", "neighbours_(and_how_many_O_each_metal_has)": "Zn at 1.94 Å (4 O), Zn at 1.99 Å (4 O), Zn at 2.10 Å (5 O), In at 2.15 Å (6 O)", "from_the_defect_Å": 3.1, "in_the_perfect_film": "Zn at 1.91 Å (4 O), Zn at 1.92 Å (4 O), Zn at 2.10 Å (5 O), In at 2.18 Å (6 O)", "moved_from_there_Å": 0.21, "initial-state_shift_in_r²SCAN_eV": -0.1, "of_which_the_change_from_the_perfect_film_eV": -0.34, "absorption_in_the_perfect_film": {"cross-section_in_Mb_at_every_0.5_eV_from_528_eV": {"r²SCAN, whole hole": "0.00 0.00 0.00 0.00 0.00 0.01 0.03 0.10 0.23 0.42 0.64 0.85 1.03 1.11 1.07 1.02 0.99 0.86 0.73 0.59 0.48 0.47 0.48 0.52 0.53 0.49 0.45 0.45 0.47 0.48 0.42 0.37 0.38 0.39 0.37 0.36 0.38 0.37 0.37 0.40 0.40", "r²SCAN, half a hole": "0.00 0.00 0.00 0.00 0.01 0.03 0.08 0.15 0.27 0.42 0.59 0.82 1.02 1.06 1.07 1.16 1.14 1.11 1.04 0.79 0.65 0.61 0.61 0.64 0.63 0.60 0.56 0.56 0.61 0.58 0.49 0.46 0.47 0.44 0.41 0.42 0.41 0.42 0.45 0.45 0.44", "LAK, whole hole": "0.00 0.00 0.00 0.00 0.00 0.01 0.04 0.12 0.25 0.44 0.65 0.85 1.02 1.09 1.05 1.00 0.94 0.82 0.69 0.56 0.46 0.45 0.46 0.50 0.52 0.47 0.44 0.42 0.44 0.46 0.42 0.36 0.36 0.38 0.36 0.35 0.36 0.36 0.36 0.39 0.39"}, "peaks_in_eV_(and_Mb)": {"r²SCAN, whole hole": "534.5 (1.11), 539.8 (0.54), 542.3 (0.49)", "r²SCAN, half a hole": "535.7 (1.17), 539.6 (0.64), 542.1 (0.62)", "LAK, whole hole": "534.5 (1.09), 539.8 (0.52), 542.4 (0.46)"}, "edge_eV": {"r²SCAN, whole hole": 532.06, "r²SCAN, half a hole": 531.91, "LAK, whole hole": 531.99}, "mean_energy_eV": {"r²SCAN, whole hole": 538.58, "r²SCAN, half a hole": 538.74, "LAK, whole hole": 538.51}}, "absorption_with_the_defect": {"cross-section_in_Mb_at_every_0.5_eV_from_528_eV": {"r²SCAN, whole hole": "0.00 0.00 0.00 0.00 0.00 0.02 0.06 0.16 0.31 0.53 0.73 0.91 0.98 0.97 0.91 0.89 0.89 0.84 0.70 0.54 0.51 0.55 0.61 0.66 0.62 0.52 0.47 0.48 0.48 0.42 0.36 0.35 0.35 0.34 0.33 0.33 0.35 0.39 0.42 0.45 0.45", "r²SCAN, half a hole": "0.00 0.00 0.00 0.01 0.02 0.06 0.13 0.23 0.36 0.51 0.71 0.88 0.92 0.93 0.95 1.05 1.12 1.08 0.84 0.69 0.67 0.68 0.74 0.79 0.72 0.66 0.67 0.67 0.59 0.49 0.44 0.43 0.41 0.39 0.38 0.38 0.41 0.45 0.48 0.51 0.51", "LAK, whole hole": "0.00 0.00 0.00 0.00 0.01 0.03 0.08 0.19 0.35 0.55 0.73 0.89 0.94 0.94 0.89 0.88 0.86 0.79 0.65 0.50 0.50 0.54 0.60 0.64 0.60 0.50 0.45 0.46 0.46 0.41 0.36 0.35 0.34 0.33 0.32 0.33 0.35 0.38 0.42 0.44 0.44"}, "peaks_in_eV_(and_Mb)": {"r²SCAN, whole hole": "534.0 (0.98), 539.6 (0.66)", "r²SCAN, half a hole": "536.1 (1.13), 539.4 (0.79)", "LAK, whole hole": "534.3 (0.95), 539.5 (0.64)"}, "edge_eV": {"r²SCAN, whole hole": 531.82, "r²SCAN, half a hole": 531.58, "LAK, whole hole": 531.72}, "mean_energy_eV": {"r²SCAN, whole hole": 538.56, "r²SCAN, half a hole": 538.71, "LAK, whole hole": 538.51}}, "change_from_the_perfect_film_eV": {"edge": {"r²SCAN, whole hole": -0.24, "r²SCAN, half a hole": -0.33, "LAK, whole hole": -0.27}, "mean energy": {"r²SCAN, whole hole": -0.02, "r²SCAN, half a hole": -0.03, "LAK, whole hole": -0.01}}, "run_times": ["r²SCAN ground state, with core levels and field gradients, in VASP, 2 runs (149 to 150 atoms): 481 to 566 s each on 16 vCPUs (AMD EPYC).", "r²SCAN single point with a core hole, and its absorption at that density, in VASP, 2 runs (149 to 150 atoms): 1,280 to 1,588 s each on 16 vCPUs (Intel Xeon).", "r²SCAN single point with half a core hole, and its absorption at that density, in VASP, 2 runs (149 to 150 atoms): 1,023 to 2,050 s each on 16 vCPUs (AMD EPYC, Intel Xeon).", "LAK single point with a core hole, and its absorption at that density, in VASP, 2 runs (149 to 150 atoms): 1,239 to 1,329 s each on 16 vCPUs (AMD EPYC).", "LAK ground state, with core levels and field gradients, in VASP, 2 runs (149 to 150 atoms): 727 to 732 s each on 16 vCPUs (AMD EPYC, Intel Xeon)."]}